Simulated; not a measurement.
{"formula": "BaRhIn3", "space_group": "Cmmm", "property": "surface energy and work function", "of": {"face": "(1 1 0)", "terminations": ["In, with In at 0.56 Å and Ba at 2.05 Å beneath it as cut", "In, with Ba at 1.49 Å beneath it as cut"]}, "method": {"name": "r²SCAN on a slab", "program": "dft", "known_error": "In our r²SCAN tests, work functions were 0.2 eV too low on average and up to 0.7 (37 faces of 16 crystals), and five elements' mean surface energies within 21% of measurement; compounds' are untested."}, "notes": ["The surface stress is rough: in our test on one face of a metal, it went from 0.8 to 1.9 N/m with the mesh and the thickness.", "The cut breaks 16.8 In–In (3.17 to 3.29 Å), 14.0 Ba–In (3.59 to 3.93 Å) and 2.8 Rh–In (2.61 Å) bonds per nm², for the two new faces together.", "The slab's two sides differ, so its energy and stress are their means, and any pair of numbers is in the order of the terminations.", "The slab is bare and stoichiometric. A learned potential (PET-OMat) chose its cut and starting positions, from which r²SCAN relaxed it, with its middle held. A reconstruction may have been missed, and no other thickness was tried."], "values": {"mean_surface_energy_J_per_m2": 0.85, "work_function_eV": [4.21, 3.42], "mean_tensile_surface_stress_averaged_over_directions_N_per_m": 0.2, "outer_atoms_move_out_from_slab_middle_A": [{"In": -0.15}, {"In": -0.22}]}, "structure": {"cell": {"a": 8.55, "b": 13.949, "c": 4.365}, "sites": [["Ba", "4i", 0, 0.2817, 0], ["Rh", "4g", 0.3055, 0, 0], ["In", "2a", 0, 0, 0], ["In", "2c", 0.5, 0, 0.5], ["In", "8q", 0.1926, 0.1154, 0.5]], "relaxed_in": "r²SCAN", "starting_structure": "a calculated one from the Alexandria database", "slab": {"atoms": 20, "thickness_A": 14.6, "surface_cell": {"a": 4.36, "b": 8.18, "gamma": 90.0}}}, "ground_state": {"method": "r²SCAN", "program": "dft", "energy_above_hull_meV_per_atom": 56, "magnetic_order": "none"}, "notes_on_the_results": {"notes": ["Another cut of this face gives 0.78 J/m²."]}, "run_times": {"this_property": ["The learned potential PET-OMat, first guess at the structure, which DFT may not use (10 atoms): 6 s on 4 vCPUs (AMD EPYC).", "The learned potential PET-OMat, screening and relaxations of candidate slabs, 3 runs (at most 112 atoms): from 19 s (1 face) to 3.5 min (13 faces) on 16 vCPUs (Intel Xeon), summing to 4.4 min.", "r²SCAN relaxation in a fixed cell, 4 runs (cell with vacuum): from 19 s (20 atoms, 45 k-points, 4 steps) to 55 s (40 atoms, 25 k-points, 6 steps) on 16 vCPUs, summing to 2.3 min.", "r²SCAN single point, 8 runs: from 12 s (10 atoms, 819 k-points) to 2.0 min (40 atoms, 49 k-points, cell with vacuum) on 16 vCPUs, summing to 6.0 min.", "Together these used 3.4 vCPU-hours.", "These runs were for 4 cuts of its faces together."]}}